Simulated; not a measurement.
{"material": "amorphous Si₆₂Al₃₈ oxynitride with 6% N", "family": "silicate glasses and oxynitrides", "design": {"base": "Si", "second": "Al", "second_percent": 38, "third": null, "third_percent": 0, "fourth": null, "fourth_percent": 0, "nitrogen": 6}, "nominal_atomic_percent": {"Al": 13.78, "N": 3.82, "O": 59.91, "Si": 22.49}, "method": "One cell of this glass, which learned potentials quenched from the melt and DFT then relaxed. One cell's values scatter about the glass's. Springs kept the hot anions from pairing. So fast a quench leaves more disorder than a real glass has, and the composition may really crystallise or unmix. VASP then calculated the cells in r²SCAN+rVV10 at one k-point, without spin. A cell counts as relaxed if no force is over 0.15 eV/Å. A learned potential proposes how the ions follow a strain or a field, and directions in which it slides are pinned. That can leave one cell's modulus a fifth too high. The moduli are Voigt's averages, an upper bound. Neighbours are counted within 1.32 times the cation's usual distance to its three nearest anions, and their means are over the cations. The mean bond length averages each kind of bond's median. The formation energy is from the elements' crystals and molecules, whose runs had their own cutoff and k-meshes, with no correction. The electrons' responses are plain r²SCAN's. The spectrum is of independent electrons on a finer mesh, with the empty bands raised by HSE06's shift. Tauc's line is fitted where α is 30,000 to 200,000 per cm, and no gap is given where it ends well below the cells' lowest transitions. The index is at 633 nm, from ε∞ in a finite field, with that spectrum's dispersion.", "check_against_measurements": {"summary": "Against measurements on dense films and bulk glasses of oxides and oxynitrides, this method's mean error, and its root-mean-square error in a change, were: density 1% low and 5% (45 cases); Young's modulus 18% low and 21% (29 cases); index 1% high and 3% (34 cases); dielectric constant κ 3% low and 37% (76 cases); Tauc gap 13% low and 23% (31 cases, and 1 with no value). Over amorphous materials of all sorts, they were 1% high and 2% for 50 bond lengths, and 1% high and 13% for 53 coordination numbers. No formation energy or thermal conductivity was compared.", "properties": {"density": {"bar": "met", "least_change_taken_as_resolved": "12%"}, "Young's modulus": {"bar": "missed, with an error in a change of 21% (23% among films), against a bar of 11% and 64% for predicting no change", "least_change_taken_as_resolved": "26%"}, "refractive index": {"bar": "missed, with an error in a change of 4.1% among films, against a bar of 3.5% and 19% for predicting no change", "least_change_taken_as_resolved": "7%"}, "dielectric constant κ": {"bar": "missed, with an error in a change of 37% (45% among films), against a bar of 15% and 90% for predicting no change", "least_change_taken_as_resolved": "57%"}, "Tauc gap": {"bar": "missed, with an error in a change of 23%, against a bar of 9% and 39% for predicting no change", "least_change_taken_as_resolved": "26%"}, "mean bond length": {"bar": "missed, with an error in a change of 2.7% among films, against a bar of 2% and 22% for predicting no change", "least_change_taken_as_resolved": "4%"}, "mean coordination number": {"bar": "missed, with an error in a change of 13% (15% among films), against a bar of 10% and 69% for predicting no change", "least_change_taken_as_resolved": "17%"}}}, "atoms_in_the_cell": {"Al": 14, "N": 4, "O": 61, "Si": 23}, "density_g_per_cm3": 2.466, "youngs_modulus_gpa": 70.912, "mean_coordination": 4.027, "mean_bond_length_angstrom": 1.696, "formation_energy_ev_per_atom": -2.857, "bulk_modulus_gpa": 46.355, "shear_modulus_gpa": 28.478, "failures": [], "structure_from_the_learned_potential": {"cubic_cell_side_angstrom": 11.172, "positions_angstrom": {"Al": [[7.946, 4.345, 0.541], [2.05, 4.203, 10.272], [4.484, 5.098, 6.45], [1.429, 1.662, 0.787], [5.234, 3.912, 9.966], [2.16, 6.869, 6.93], [7.551, 5.848, 5.191], [1.81, 1.764, 3.45], [9.499, 2.679, 2.272], [8.539, 0.015, 3.292], [6.666, 1.929, 0.779], [10.25, 0.442, 8.553], [3.959, 3.119, 1.404], [3.994, 5.945, 3.103]], "N": [[3.29, 6.977, 10.215], [0.404, 1.781, 4.614], [7.222, 8.503, 2.123], [5.651, 5.477, 9.107]], "O": [[6.536, 3.59, 11.026], [4.724, 11.01, 9.525], [4.809, 1.042, 6.535], [9.508, 7.884, 3.507], [3.029, 6.09, 1.67], [0.911, 2.872, 10.645], [7.156, 9.879, 9.133], [2.754, 0.962, 11.082], [4.119, 3.287, 6.56], [7.582, 7.185, 8.148], [4.83, 4.365, 2.452], [9.533, 4.015, 11.015], [1.255, 7.022, 8.358], [10.957, 4.475, 7.579], [1.99, 5.225, 6.233], [8.274, 4.568, 8.091], [3.23, 1.748, 4.401], [4.526, 5.081, 4.659], [9.447, 3.091, 6.004], [10.603, 1.943, 1.08], [0.355, 10.639, 0.217], [2.322, 4.206, 8.568], [5.08, 10.006, 2.871], [5.093, 1.863, 1.451], [9.071, 1.607, 3.729], [5.314, 2.655, 8.782], [1.442, 2.545, 6.828], [0.646, 8.872, 2.292], [9.101, 5.666, 5.923], [2.251, 8.337, 6.076], [10.667, 0.751, 6.961], [7.301, 0.145, 2.059], [5.332, 8.15, 8.979], [3.024, 1.359, 8.483], [2.282, 2.736, 1.995], [10.216, 3.746, 3.426], [2.119, 10.234, 9.433], [7.008, 0.923, 10.561], [1.081, 5.576, 10.656], [10.126, 10.435, 2.681], [6.321, 5.413, 6.547], [5.34, 6.966, 0.843], [2.719, 9.748, 3.912], [3.69, 3.854, 10.943], [1.344, 0.46, 2.256], [9.945, 1.733, 9.605], [4.194, 7.561, 3.661], [0.22, 9.348, 4.833], [7.171, 7.422, 4.686], [1.796, 11.056, 6.029], [7.456, 7.773, 10.65], [5.875, 9.918, 0.323], [7.943, 2.89, 1.632], [3.372, 8.663, 1.415], [5.673, 2.624, 4.469], [3.872, 6.474, 7.466], [7.118, 4.724, 3.935], [7.729, 5.898, 1.23], [8.062, 9.893, 4.296], [0.814, 8.216, 10.589], [10.657, 10.055, 9.077]], "Si": [[4.508, 6.767, 9.014], [7.918, 8.39, 3.695], [6.96, 7.266, 0.937], [0.71, 9.718, 10.047], [7.02, 5.635, 8.065], [3.72, 7.208, 0.712], [5.683, 4.104, 3.831], [10.676, 8.946, 3.47], [10.118, 2.636, 4.604], [1.543, 6.915, 9.923], [3.178, 0.276, 9.708], [1.801, 9.614, 5.256], [6.208, 10.788, 10.156], [6.942, 8.262, 9.206], [10.424, 2.731, 10.755], [3.821, 8.977, 2.984], [6.35, 9.98, 1.858], [0.813, 1.197, 6.153], [4.438, 2.069, 5.336], [0.402, 10.402, 1.794], [4.306, 2.017, 7.775], [9.469, 4.474, 6.921], [1.36, 4.106, 7.278]]}}, "structure_relaxed_by_dft": {"cubic_cell_side_angstrom": 11.144, "positions_angstrom": {"Al": [[7.922, 4.34, 0.551], [2.051, 4.176, 10.252], [4.389, 5.08, 6.424], [1.425, 1.633, 0.781], [5.225, 3.89, 9.946], [2.183, 6.874, 6.927], [7.489, 5.847, 5.187], [1.821, 1.731, 3.438], [9.493, 2.692, 2.267], [8.514, 0.034, 3.286], [6.662, 1.909, 0.804], [10.166, 0.414, 8.523], [3.947, 3.089, 1.397], [3.967, 5.932, 3.089]], "N": [[3.271, 6.971, 10.192], [0.42, 1.761, 4.603], [7.216, 8.507, 2.116], [5.641, 5.465, 9.108]], "O": [[6.517, 3.575, 11.017], [4.716, 10.977, 9.475], [4.832, 1.01, 6.52], [9.463, 7.859, 3.54], [3.01, 6.091, 1.66], [0.914, 2.846, 10.611], [7.159, 9.867, 9.091], [2.747, 0.932, 11.048], [4.115, 3.25, 6.537], [7.557, 7.16, 8.11], [4.799, 4.348, 2.433], [9.504, 3.998, 10.99], [1.241, 7.001, 8.331], [10.955, 4.521, 7.522], [2.093, 5.208, 6.223], [8.252, 4.549, 8.065], [3.245, 1.718, 4.381], [4.487, 5.057, 4.633], [9.441, 3.092, 5.991], [10.58, 1.929, 1.079], [0.341, 10.607, 0.208], [2.342, 4.203, 8.552], [5.071, 10.003, 2.867], [5.085, 1.838, 1.461], [9.062, 1.614, 3.726], [5.306, 2.629, 8.771], [1.434, 2.553, 6.815], [0.623, 8.825, 2.286], [9.048, 5.667, 5.903], [2.278, 8.326, 6.059], [10.639, 0.743, 6.95], [7.283, 0.176, 2.043], [5.33, 8.141, 8.988], [3.005, 1.341, 8.443], [2.276, 2.713, 1.985], [10.223, 3.75, 3.417], [2.099, 10.186, 9.391], [6.999, 0.932, 10.532], [1.065, 5.54, 10.619], [10.087, 10.4, 2.684], [6.262, 5.387, 6.529], [5.332, 6.979, 0.83], [2.703, 9.749, 3.895], [3.683, 3.828, 10.917], [1.333, 0.441, 2.249], [9.923, 1.716, 9.576], [4.177, 7.551, 3.64], [0.226, 9.328, 4.83], [7.105, 7.422, 4.688], [1.81, 11.033, 6.04], [7.468, 7.768, 10.62], [5.864, 9.901, 0.309], [7.928, 2.891, 1.647], [3.35, 8.673, 1.403], [5.684, 2.613, 4.456], [3.878, 6.48, 7.467], [7.086, 4.738, 3.912], [7.709, 5.892, 1.238], [8.021, 9.894, 4.294], [0.796, 8.183, 10.571], [10.593, 10.003, 9.047]], "Si": [[4.503, 6.758, 9.013], [7.875, 8.385, 3.705], [6.953, 7.268, 0.934], [0.684, 9.678, 10.011], [6.984, 5.609, 8.037], [3.71, 7.214, 0.709], [5.663, 4.089, 3.809], [10.637, 8.913, 3.479], [10.121, 2.634, 4.594], [1.526, 6.887, 9.9], [3.162, 0.254, 9.665], [1.808, 9.603, 5.253], [6.201, 10.771, 10.112], [6.944, 8.248, 9.175], [10.401, 2.715, 10.724], [3.808, 8.976, 2.972], [6.334, 9.976, 1.845], [0.816, 1.195, 6.149], [4.454, 2.033, 5.316], [0.389, 10.358, 1.784], [4.308, 1.988, 7.753], [9.448, 4.48, 6.897], [1.382, 4.108, 7.26]]}}, "run_times": ["melt and quench on the learned potential PET-MAD-S 1.6 (with VASP's single points, to correct its pressure), 6 runs (102 atoms): 4,961 to 6,926 s each on 4 vCPUs (AMD EPYC).", "r²SCAN+rVV10 relaxation in VASP, 6 runs (102 atoms): 308 to 560 s each on 16 vCPUs (AMD EPYC).", "r²SCAN response to a field in VASP, 4 runs (102 atoms): 523 to 1,466 s each on 16 vCPUs (AMD EPYC, Intel Xeon).", "r²SCAN response to a field in VASP (again, by damped steps, as the Born charges had missed their sum rule), 4 runs (102 atoms): 1,417 to 3,147 s each on 16 vCPUs (AMD EPYC).", "r²SCAN+rVV10 force constants in VASP, 4 runs (102 atoms): 395 to 1,579 s each on 16 vCPUs (AMD EPYC, Intel Xeon).", "r²SCAN+rVV10 elastic constants in VASP, 6 runs (102 atoms): 931 to 1,757 s each on 16 vCPUs (AMD EPYC, Intel Xeon).", "HSE06 levels in VASP, 4 runs (102 atoms): 133 to 199 s each on 16 vCPUs (AMD EPYC).", "r²SCAN optical spectrum in VASP, 4 runs (102 atoms): 485 to 870 s each on 16 vCPUs (AMD EPYC)."]}